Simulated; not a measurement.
{"formula": "Ta11Ga4", "space_group": "P2/m", "property": "relaxed structure and formation energy", "method": {"name": "r²SCAN", "program": "dft", "known_error": "On alloys and other crystals with few anions or none in our tests, it missed measured formation enthalpies by 0.05 eV per atom and volumes by 1.5% on average. Its competing phases and elements may have used any of our builds. Put on one zero, their energies agreed within 0.13 meV per atom in nine of ten, but about one magnetic run in fifty ended in another state."}, "notes": ["A learned potential took the relaxation's first steps, and DFT finished it. No distortion of lower symmetry was looked for, except any that an order of spins or orbitals brings, so the crystal may be unstable against one.", "The values with spin–orbit coupling rest on a further run, with no atom moved. All the others leave it out.", "The hull is built from a list of measured and predicted phases of these elements, in the same method. Most of those were relaxed by a learned potential and then loosely by DFT, which in a few left the potential's cell as it was.", "In our tests the cohesive energies of 22 transition metals missed by 0.4 eV per atom on average, and a compound carries its elements' errors in proportion.", "The states at the Fermi level are averaged over about 0.1 eV.", "A label such as Ta1 counts that element's sites, in the structure's order.", "The formation energy is relative to bcc Ta and α-Ga.", "Our list of phases has no other structure of this formula, so none was compared."], "values": {"formation_energy_eV_per_atom": -0.21, "energy_above_hull_meV_per_atom": 39, "cohesive_energy_eV_per_atom": 6.8, "band_gap_eV": 0.0, "states_at_fermi_level_per_eV_per_atom": 0.57, "unenhanced_sommerfeld_coefficient_mJ_per_K2_per_mol_of_atoms": 1.35, "density_g_per_cm3": 14.67, "volume_Å3_per_atom": 17.12, "magnetic_order": "none", "formation_energy_with_spin_orbit_eV_per_atom": -0.215, "band_gap_with_spin_orbit_eV": 0.0, "states_at_fermi_level_with_spin_orbit_per_eV_per_atom": 0.59, "dimensions_of_bonding": 3, "is_polar": false, "nearest_neighbours_Å": {"Ta–Ta": 2.55, "Ta–Ga": 2.65, "Ga–Ga": 2.7}, "neighbours": {"Ta1 and Ta5": "10 Ta (2 at 2.64 to 2.78 and 8 at 3.12 to 3.20 Å) and 4 Ga at 2.76 to 2.81 Å", "Ta2": "2 Ga at 2.65 and 2.73 Å and 10 Ta at 2.83 to 3.03 Å [icosahedron]", "Ta3": "9 Ta at 2.74 to 3.27 Å and 6 Ga (2 at 2.96, 2 at 3.06 and 2 at 3.07 Å)", "Ta4": "12 Ta at 2.70 to 3.21 Å and 2 Ga at 2.82 Å", "Ta6": "11 Ta at 2.73 to 3.35 Å and 4 Ga (2 at 2.96 and 2 at 3.08 Å)", "Ta7": "12 Ta (4 at 2.68 to 2.83 and 8 at 3.18 to 3.21 Å) and 2 Ga at 2.81 and 2.82 Å", "Ta8": "10 Ta (2 at 2.58 to 2.59 and 8 at 2.95 to 3.27 Å) and 4 Ga at 2.85 to 2.90 Å", "Ta9": "10 Ta at 2.55 to 3.35 Å and 4 Ga at 2.85 to 2.91 Å", "Ga1": "10 Ta (2 at 2.65, 4 at 2.88 and 4 at 2.96 Å) and 2 Ga at 2.76 Å [icosahedron]", "Ga2": "4 Ga (2 at 2.70 and 2 at 2.71 Å) and 8 Ta (4 at 2.86 and 4 at 2.96 Å) [icosahedron]", "Ga3": "11 Ta at 2.73 to 3.08 Å and 1 Ga at 2.76 Å [icosahedron]", "Ga4 and Ga5": "2 Ga at 2.70 to 2.79 Å and 10 Ta at 2.76 to 3.07 Å [icosahedron]"}, "lowest_mixture_of_other_formulas": [{"formula": "Ta2Ga", "space_group": "I4/mcm", "share_of_atoms": 0.8, "formation_energy_eV_per_atom": -0.308, "structure_is_from": "OQMD"}, {"formula": "Ta", "space_group": "P-42_1m", "share_of_atoms": 0.2, "formation_energy_eV_per_atom": -0.01, "lies_below_the_elements_reference": true, "structure_is_from": "the Materials Project"}], "energy_above_that_mixture_meV_per_atom": 39}, "structure": {"cell": {"a": 9.908, "b": 5.171, "c": 10.026, "beta": 90.55}, "sites": [["Ta", "2m", 0.1291, 0, 0.463], ["Ta", "2m", 0.2576, 0, 0.9328], ["Ta", "2m", 0.3972, 0, 0.3968], ["Ta", "2m", 0.4639, 0, 0.1296], ["Ta", "2n", 0.0373, 0.5, 0.6268], ["Ta", "2n", 0.1014, 0.5, 0.897], ["Ta", "2n", 0.3695, 0.5, 0.9628], ["Ta", "4o", 0.181, 0.2503, 0.1852], ["Ta", "4o", 0.3184, 0.2465, 0.6781], ["Ga", "1a", 0, 0, 0], ["Ga", "1h", 0.5, 0.5, 0.5], ["Ga", "2m", 0.0674, 0, 0.7333], ["Ga", "2n", 0.2354, 0.5, 0.434], ["Ga", "2n", 0.4329, 0.5, 0.2371]], "relaxed_in": "r²SCAN", "before_relaxation": {"source": "a guess, made by putting other elements into another crystal's structure, and relaxing or resizing it with learned potentials", "space_group": "P2/m", "cell": {"a": 9.918, "b": 5.2, "c": 9.98, "beta": 90.42}, "sites": [["Ta", "2m", 0.1291, 0, 0.4625], ["Ta", "2m", 0.2564, 0, 0.9318], ["Ta", "2m", 0.3968, 0, 0.396], ["Ta", "2m", 0.4642, 0, 0.1289], ["Ta", "2n", 0.0373, 0.5, 0.6274], ["Ta", "2n", 0.1011, 0.5, 0.8965], ["Ta", "2n", 0.3678, 0.5, 0.9625], ["Ta", "4o", 0.1813, 0.2507, 0.1837], ["Ta", "4o", 0.319, 0.2465, 0.6789], ["Ga", "1a", 0, 0, 0], ["Ga", "1h", 0.5, 0.5, 0.5], ["Ga", "2m", 0.0666, 0, 0.7325], ["Ga", "2n", 0.2343, 0.5, 0.435], ["Ga", "2n", 0.4347, 0.5, 0.2334]]}}, "notes_on_the_results": {"notes": ["The relaxed crystal is itself among the listed phases, one built by analogy with a form of Ta₁₁Al₄.", "No lower state came from starting with parallel or opposed spins."]}, "run_times": {"relaxation_and_ground_state": ["The learned potential PET-MAD, first guess at the structure, which DFT may not use (30 atoms): 14 s on 4 vCPUs (Intel Xeon).", "r²SCAN single point, 17 runs: from 11 s (30 atoms, 72 k-points, light settings) to 2.3 min (60 atoms, 32 k-points, spin-polarised, light settings) on 16 vCPUs (Intel Xeon), summing to 14 min.", "r²SCAN relaxation (30 atoms, 72 k-points, 6 steps): 52 s on 16 vCPUs (Intel Xeon).", "r²SCAN single point with band energies (30 atoms, 80 k-points, bands at 153 k-points): 58 s on 16 vCPUs (Intel Xeon).", "r²SCAN single point with density of states (30 atoms, 32 k-points, 256-point k-mesh for the density of states): 33 s on 16 vCPUs (Intel Xeon).", "r²SCAN+SOC single point with density of states (30 atoms, 32 k-points, 256-point k-mesh for the density of states): 2.0 min on 16 vCPUs (Intel Xeon).", "Together these used 4.8 vCPU-hours."]}}